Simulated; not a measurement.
{"formula": "LaPdO3", "space_group": "R-3c", "property": "plasma frequency and Fermi velocity", "method": {"name": "r²SCAN", "program": "The DFT code and BoltzTraP2 26.3.1", "known_error": "In our tests on 28 metals, its plasma frequencies missed the measured ones by 13% in the median and were mostly too high, most of all in the magnets Fe and FeSn, at 1.7 and 2.6 times the measured."}, "notes": ["BoltzTraP2 interpolated the bands from 489 irreducible k-points. The sums over the Fermi surface are at 300 K, without spin–orbit coupling. The plasma frequency is Drude's, unscreened. All electrons are taken to have one mean free path λ, which isn't calculated. Correlations that make electrons heavier are left out.", "These are the figures of the magnetic order that is given, and can change much with that order.", "The remaining notes are on the crystal's structure and ground state.", "Without a U, r²SCAN can turn an insulating oxide or halide with moments into a metal.", "r²SCAN can give a metal moments that are too large, or that the real one lacks, and can choose the wrong order."], "caution": "The crystal's structure or ground state is in some doubt; see the notes after the results.", "values": {"plasma_frequency_eV": 3.51, "rms_fermi_velocity_1e5_m_per_s": 4.45, "resistivity_times_mean_free_path_1e-16_ohm_m2": 19.0, "lowest_plasma_frequency_eV": 3.37, "highest_plasma_frequency_eV": 3.58, "resistivity_times_mean_free_path_along_best_axis_1e-16_ohm_m2": 18.5, "resistivity_times_mean_free_path_along_worst_axis_1e-16_ohm_m2": 20.2, "spin_polarisation_of_current_percent": 25}, "structure": {"cell": {"a": 5.794, "c": 13.262}, "sites": [["La", "6a", 0, 0, 0.25], ["Pd", "6b", 0, 0, 0], ["O", "18e", 0.4116, 0, 0.25]], "relaxed_in": "r²SCAN", "starting_structure": "a calculated one from the Alexandria database"}, "ground_state": {"method": "r²SCAN", "program": "dft", "energy_above_hull_meV_per_atom": 62, "magnetic_order": "ferromagnetic", "kind_of_order_is_decided_in_this_method": false}, "notes_on_the_results": {"notes": ["The plasma frequency is 3.58 eV in the ab plane and 3.37 along c, with a root mean square of 3.51.", "The resistivity times λ is 18.5 × 10⁻¹⁶ Ω m² in the ab plane and 20.2 along c, with a harmonic mean of 19.0.", "The mean plasma frequency is 2.78 eV for the majority spin and 2.15 eV for the minority spin, which add in squares. In these sums the two spins have 0.13 and 0.18 states per eV and atom, with root-mean-square velocities of 5.51 and 3.54 × 10⁵ m/s. With one relaxation time, the current's spin polarisation is 25%, in favour of the majority spin.", "The remaining notes are on the crystal's structure and ground state.", "Another structure of this formula, a measured one (COD 4123966) in space group Pnma, lies 20 meV per atom below the crystal.", "The magnetic order is undecided, since the lowest states are too close to rank with confidence."]}, "run_times": {"this_property": ["r²SCAN single point with band energies, 5 runs (10 atoms, 9×9×9 k-mesh, spin-polarised): from 8 s (bands at 77 k-points) to 34 s (bands at 320 k-points) on 16 vCPUs, summing to 1.8 min.", "BoltzTraP2, band interpolation and Boltzmann transport, 3 runs (10 atoms, 4 bands): from 6 s (77 irreducible k-points) to 7 s (489 irreducible k-points) on 4 vCPUs (Intel Xeon), summing to 19 s.", "Together these used 30 vCPU-minutes."]}}